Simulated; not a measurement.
{"formula": "Ti4Ge3Si", "space_group": "P2_1/m", "property": "dilute substitutional solute", "of": {"solute": "Sb"}, "method": {"name": "r²SCAN supercell, relaxed in a fixed cell and corrected for its strain", "program": "dft", "known_error": "In pure non-magnetic metals, plain r²SCAN missed 22 measured heats of solution by 0.13 eV on average and up to 0.5, 32 changes of volume by 0.6 Å³ and up to 3.8, with transition metals' the worst, and 18 bindings with a vacancy by 0.07 eV and up to 0.2, and all three heats at saturation were 0.3 to 0.7 eV too high; no compound was checked."}, "notes": ["One atom of Sb took the place of one of Ge or Si or Ti in a supercell of 96 atoms that repeats every 10.2 Å, and the atoms were relaxed in the fixed cell. Each of eight unlike sites was calculated.", "No site between the atoms was calculated. Each relaxation kept its starting symmetry, so a lower form with less would have been missed. Zero-point motion and the entropy of vibrations are left out.", "An element's sites are numbered in the order in which the structure lists them."], "values": {"replaces": "Ge", "site": ["Ge", "2e", 0.8376, 0.25, 0.5248], "heat_of_solution_from_its_element_eV": 1.21, "chemical_potential_of_the_replaced_atom_for_that_heat_from_its_element_eV": 0.0, "heat_of_solution_at_saturation_eV": 1.21, "change_of_volume_Å3_per_solute_atom": 8.6}, "structure": {"cell": {"a": 5.078, "b": 3.701, "c": 13.306, "beta": 90.22}, "sites": [["Ti", "2e", 0.1244, 0.25, 0.3367], ["Ti", "2e", 0.1334, 0.25, 0.8349], ["Ti", "2e", 0.3629, 0.25, 0.5926], ["Ti", "2e", 0.3672, 0.25, 0.0892], ["Ge", "2e", 0.6518, 0.25, 0.7735], ["Ge", "2e", 0.8376, 0.25, 0.5248], ["Ge", "2e", 0.8414, 0.25, 0.0261], ["Si", "2e", 0.6491, 0.25, 0.2731]], "relaxed_in": "r²SCAN", "starting_structure": "an ordered model of a disordered alloy, made by putting other elements into a structure from the Materials Project or the Crystallography Open Database and relaxing it with the learned potential PET-OMat"}, "ground_state": {"method": "r²SCAN", "program": "dft", "energy_above_hull_meV_per_atom": 32, "magnetic_order": "none"}, "notes_on_the_results": {"notes": ["Its heat of solution on Ge2 is 1.21 eV, counted from rhombohedral Sb (space group R-3m). That is for the growth of the host that favours the solute most, with a chemical potential, counted from the element at 0 K, of 0.00 eV for Ge, in equilibrium with solid Ti₅Ge₄ from the Materials Project and solid TiSi from the Materials Project. It would be 1.26 eV on Ge3, 1.36 eV on Si, 1.39 eV on Ge1, 3.39 eV on Ti1, 3.56 eV on Ti2, 3.69 eV on Ti4 and 3.76 eV on Ti3, in the growth that favours each. None of the compounds of Sb that were calculated would form first in that growth, so the heat at saturation is the same. The higher that is, the less dissolves. The host lies 32 meV per atom above its competing phases, which set the chemical potentials. Its own atoms' are on average that much higher, and one element's may be several times that, which would shift the heats.", "Relaxing moves the nearest atoms: 2 Ge by 0.10 Å outwards on average; 7 Ti by up to 0.14 Å outwards. By the cell's stress and the host's bulk modulus, each atom of Sb would swell the crystal by 8.6 Å³, or 55% of a mean atom's volume. For the fixed cell's strain, 0.01 eV has been taken off its energy there. No moment was put on the solute."]}, "run_times": {"this_property": ["Choice of a supercell: 3 s on 16 vCPUs (AMD EPYC).", "r²SCAN single point, 19 runs: from 23 s (16 atoms, 576 k-points) to 8.2 min (96 atoms, 96 k-points) on 16 vCPUs (AMD EPYC), summing to 79 min.", "r²SCAN relaxation in a fixed cell, 16 runs (96 atoms, 12 k-points): from 94 s (4 steps) to 3.8 min (9 steps) on 16 vCPUs (AMD EPYC), summing to 33 min.", "Together these used 30 vCPU-hours.", "Its runs, timed or not, include those on the perfect crystal, but not any shared ones behind its elements' energies and its competing phases."]}}